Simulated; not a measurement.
{"series": "Al in place of the Si on the dangling bonds in a stack of Si₄O₅N₂ on Si(001)", "what_changes": "the site", "about": "These values are gathered from the members' own records, and the series may have further members that aren't given here. A pair of members is compared in the methods that have both. The methods disagree on it if two put it in opposite orders, each by more than any stated margin, and it's otherwise too close to tell if one is within that margin. Signs are counted likewise. A percentage is null where the mean size is within the margin. Agreement between methods doesn't show that they're right.", "quantities": [{"quantity": "the energy that passivation takes up, in eV, with atoms exchanged with their elements and the Fermi level at mid-gap in Si", "methods_and_checks": ["Plane-wave PAW DFT, with waves that fade out about a cutoff of 510 eV and end at 561, the one k-point (¼, ¼, ¼) and 0.01 eV of Gaussian smearing. The meta-GGA r²SCAN and the screened hybrid HSE06 each relaxed all the atoms, at a fixed lattice. The learned potential PET-MAD proposed the forms. Each defect is in its lowest held charge, and a group such as OH is whole unless a note says otherwise. A layer's band edges are calculated apart, in the same functional on a k-mesh, and lined up by the potential at its inner atoms. They are the bulk material's, and lack a thin layer's confinement, though a monolayer's are those of the lone sheet. A crystal's have r²SCAN's shift from spin–orbit coupling, which nothing else has, and a glass's lie in the tails of its bands. Against 10 measured activation energies of H₂'s reaction with dangling bonds and of the H's loss, with zero-point terms, HSE06 was 0.35 eV off on average (16% of their size). That missed our marks, but beat predicting no change between like cases. The others' mean misses were: HISS 0.36 eV (17%), r²SCAN 0.39 eV (18%). At the Si and Ge of a channel, its barriers counted from H₂ in the gas were on average 0.33 eV too low (21%), and its energies to free an H atom 0.48 eV too high (18%). Some of the measured barriers count from H₂ dissolved in the oxide, which could move that first error by 0.1 eV (6%) either way. Those are all in Si, SiGe, SiC or SiO₂, and no other material's, passivant's or step's energy was checked. r²SCAN's anharmonic X–H stretches were on average 2.6% from 12 measured ones, some of them on free surfaces. That failed our check, as it did no better between like cases than predicting no change. Against 10 measured levels of dangling bonds at Si and SiC under SiO₂, HSE06 was 0.58 eV off on average (28% of the gap). That failed our check, as it did no better between like cases than predicting no change. On Si its +1/0 levels were on average 0.31 eV too low (28%), and its 0/−1 levels 0.13 eV too high (12%). On SiC those of a C adatom over a second-layer C, which may not be the measured centre, were 2.01 eV too high (62%). Against 46 measured levels of main-group defects in bulk crystals, placed in the middle of such stacks' channels, HSE06 gave a value for 43, and was 0.13 eV off on average (7% of the gap). That missed our marks, but beat predicting no change between like cases. Against 24 measured levels of transition metals placed likewise, HSE06 was 0.18 eV off on average (13% of the gap). That passed our check. Against 9 measured levels in insulators, which are less surely assigned, HSE06 gave a value for 7, and was 0.54 eV off on average (8% of the insulator's calculated gap), mostly too low. That missed our marks, but beat predicting no change between like cases. Against 36 measured valence offsets at insulators, HSE06 was 0.73 eV off on average (36% of their size), mostly too low. That missed our marks, but beat predicting no change between like cases. HSE06's isotropic hyperfine couplings were a median of 22% from 9 measured ones. That missed our marks, but beat predicting no change between like cases."], "members": [{"member": "a dangling bond on Si, backed by three Si (a model of the Pb1 centre), at H122, 1.1 Å into the Si from interface 2, Si(001) under Si₄O₅N₂", "note": "With the passivant: In HSE06's charge +2 and +1 every held start rebonded, so that the defect left the site at which it was made, or spread into the glass. A level to a charge that stayed includes that rearrangement, which needn't be undone when the carrier returns.", "HSE06": -0.14, "HISS": -0.18, "r²SCAN": -0.05}, {"member": "a dangling bond on Si, backed by two N and one O, at H148, 4.1 Å into the amorphous Si₄O₅N₂ from interface 1, Si(001) under Si₄O₅N₂", "HSE06": -1.47, "HISS": -1.6, "r²SCAN": -1.45}, {"member": "a dangling bond on Si, backed by two N and one O, at H150, 1.9 Å into the amorphous Si₄O₅N₂ from interface 1, Si(001) under Si₄O₅N₂", "note": "At mid-gap HSE06 has the charge +1 when bare, and 0 with the passivant.", "HSE06": -1.49, "HISS": -1.55, "r²SCAN": -1.7}], "agreement": {"margin": 0.05, "all methods": {"on_each_member's_sign": {"agree": 2, "disagree": 0, "too_close_to_tell": 1}, "on_each_pair's_order": {"agree": 2, "disagree": 0, "too_close_to_tell": 1}}, "HISS against HSE06": {"on_each_member's_sign": {"agree": 3, "disagree": 0}, "on_each_pair's_order": {"agree": 2, "disagree": 0, "too_close_to_tell": 1}, "mean_difference": -0.0767, "mean_absolute_difference_as_percent_of_the_mean_size": 7.4, "mean_absolute_difference_in_changes_between_members_as_percent_of_their_mean_size": 6.7}, "r²SCAN against HSE06": {"on_each_member's_sign": {"agree": 2, "disagree": 0, "too_close_to_tell": 1}, "on_each_pair's_order": {"agree": 2, "disagree": 0, "too_close_to_tell": 1}, "mean_difference": -0.0333, "mean_absolute_difference_as_percent_of_the_mean_size": 10.3, "mean_absolute_difference_in_changes_between_members_as_percent_of_their_mean_size": 22.2}}}]}